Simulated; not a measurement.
{"formula": "Sr2CrSbO6", "space_group": "C2/m", "property": "infrared spectrum", "method": {"name": "r²SCAN+U (U = 1 eV on Cr), from the harmonic vibrations at Γ and the Born charges, with those charges from Berry phases, and with the electronic permittivity in HSE06", "program": "dft", "known_error": "In our tests of r²SCAN on 200 measured infrared and Raman lines of 41 crystals, half of the frequencies were within 1.6% and nine in ten within 7%, soft ones worst, but no intensity was compared with a measurement; none of those tests was on a magnet."}, "notes": ["In our tests HSE06's electronic permittivity was 5% below the measured one in MnO, and 7 to 25% below PBEsol+U's in four oxides.", "By symmetry, the optical modes are 7Ag + 5Bg, seen in Raman spectra alone; and 6Au + 9Bu, seen in infrared spectra alone.", "Only a few kinds of bond are examined in naming a mode's motion, so it may also stretch others.", "The magnetic order has less symmetry than the atoms, and the modes are averaged over its domains, so any splitting that it causes is left out.", "The lines are at their harmonic, transverse frequencies. Stability away from Γ wasn't calculated. Intensities are areas, averaged over directions and for a mole of the formula as it's written. A relative one has the largest as 100, and is null where symmetry forbids the line. Brackets give the direction of the field that is absorbed. Only the main shares of the kinetic energy are given.", "The values leave out spin–orbit coupling.", "The remaining notes are on the crystal's structure and ground state.", "In our tests on oxides, the gap in r²SCAN with a U missed measured ones by 0.5 eV on average, and was about as often too wide as too narrow.", "r²SCAN+U can choose the wrong magnetic order, or give one to a crystal that really has none."], "caution": "Some of these results are doubtful; see the notes after them.", "structure": {"cell": {"a": 9.649, "b": 5.564, "c": 5.608, "beta": 125.55}, "sites": [["Sr", "4i", 0.2503, 0, 0.7477], ["Cr", "2a", 0, 0, 0], ["Sb", "2d", 0, 0.5, 0.5], ["O", "4i", 0.2514, 0, 0.1993], ["O", "8j", 0.0275, 0.251, 0.2793]], "relaxed_in": "r²SCAN+U (U = 1 eV on Cr)", "starting_structure": "a calculated one from the Materials Project"}, "values": {"infrared_active_lines": 15, "strongest_line_cm-1": 632, "its_intensity_km_per_mol": 1375, "total_intensity_km_per_mol": 8761, "highest_polar_longitudinal_frequency_cm-1": 783, "lines": [{"frequency_cm-1": 60, "symmetry": "Bg", "relative_intensity": null, "raman_active": true, "kinetic_energy": "O 100%"}, {"frequency_cm-1": 70, "symmetry": "Bg", "relative_intensity": null, "raman_active": true, "kinetic_energy": "O 95%"}, {"frequency_cm-1": 143, "symmetry": "Bg", "relative_intensity": null, "raman_active": true, "kinetic_energy": "Sr 94%"}, {"frequency_cm-1": 145, "symmetry": "Ag", "relative_intensity": null, "raman_active": true, "kinetic_energy": "Sr 100%"}, {"frequency_cm-1": 147, "symmetry": "Au (∥ b)", "relative_intensity": 25, "raman_active": false, "kinetic_energy": "Sr 59%, O 21%"}, {"frequency_cm-1": 149, "symmetry": "Ag", "relative_intensity": null, "raman_active": true, "kinetic_energy": "Sr 77%, O 23%"}, {"frequency_cm-1": 155, "symmetry": "Bu (⊥ b)", "relative_intensity": 20, "raman_active": false, "kinetic_energy": "Sr 60%, Sb 17%, O 16%"}, {"frequency_cm-1": 173, "symmetry": "Bu (⊥ b)", "relative_intensity": 15, "raman_active": false, "kinetic_energy": "Sr 60%, Sb 20%"}, {"frequency_cm-1": 190, "symmetry": "Ag", "relative_intensity": null, "raman_active": true, "kinetic_energy": "O 77%, Sr 23%"}, {"frequency_cm-1": 248, "symmetry": "Au (∥ b)", "relative_intensity": 0, "raman_active": false, "kinetic_energy": "O 96%"}, {"frequency_cm-1": 272, "symmetry": "Au (∥ b)", "relative_intensity": 0, "raman_active": false, "kinetic_energy": "O 99%"}, {"frequency_cm-1": 296, "symmetry": "Bu (⊥ b)", "relative_intensity": 39, "raman_active": false, "kinetic_energy": "O 85%"}, {"frequency_cm-1": 297, "symmetry": "Au (∥ b)", "relative_intensity": 86, "raman_active": false, "kinetic_energy": "O 68%, Sb 18%"}, {"frequency_cm-1": 303, "symmetry": "Bu (⊥ b)", "relative_intensity": 82, "raman_active": false, "kinetic_energy": "O 60%, Sb 21%, Cr 19%"}, {"frequency_cm-1": 325, "symmetry": "Bu (⊥ b)", "relative_intensity": 47, "raman_active": false, "kinetic_energy": "O 59%, Cr 27%"}, {"frequency_cm-1": 352, "symmetry": "Au (∥ b)", "relative_intensity": 0, "raman_active": false, "kinetic_energy": "Cr 66%, Sb 33%"}, {"frequency_cm-1": 358, "symmetry": "Bu (⊥ b)", "relative_intensity": 12, "raman_active": false, "kinetic_energy": "Cr 59%, Sb 30%"}, {"frequency_cm-1": 365, "symmetry": "Bu (⊥ b)", "relative_intensity": 27, "raman_active": false, "kinetic_energy": "Cr 47%, O 27%, Sb 26%"}, {"frequency_cm-1": 388, "symmetry": "Bg", "relative_intensity": null, "raman_active": true, "kinetic_energy": "O 99%"}, {"frequency_cm-1": 396, "symmetry": "Ag", "relative_intensity": null, "raman_active": true, "kinetic_energy": "O 100%"}, {"frequency_cm-1": 418, "symmetry": "Ag", "relative_intensity": null, "raman_active": true, "kinetic_energy": "O 100%"}, {"frequency_cm-1": 588, "symmetry": "Bg", "relative_intensity": null, "raman_active": true, "kinetic_energy": "O 100%", "motion": "stretches Sb–O and Cr–O"}, {"frequency_cm-1": 591, "symmetry": "Ag", "relative_intensity": null, "raman_active": true, "kinetic_energy": "O 100%", "motion": "stretches Sb–O and Cr–O"}, {"frequency_cm-1": 632, "symmetry": "Au (∥ b)", "relative_intensity": 100, "raman_active": false, "kinetic_energy": "O 93%", "motion": "stretches Sb–O and Cr–O"}, {"frequency_cm-1": 641, "symmetry": "Bu (⊥ b)", "relative_intensity": 94, "raman_active": false, "kinetic_energy": "O 93%", "motion": "stretches Sb–O and Cr–O"}, {"frequency_cm-1": 648, "symmetry": "Bu (⊥ b)", "relative_intensity": 91, "raman_active": false, "kinetic_energy": "O 94%", "motion": "stretches Sb–O and Cr–O"}, {"frequency_cm-1": 794, "symmetry": "Ag", "relative_intensity": null, "raman_active": true, "kinetic_energy": "O 100%", "motion": "stretches Sb–O and Cr–O"}]}, "ground_state": {"method": "r²SCAN+U", "program": "dft", "energy_above_hull_meV_per_atom": 0, "magnetic_order": "antiferromagnetic"}, "notes_on_the_results": {"notes": ["The second strongest line, at 641 cm⁻¹, is 94% as strong as the strongest, so a small error could make them change places.", "The Born charges, as means over directions and each element's atoms, are 2.54 for Sr, 3.70 for Cr, 5.31 for Sb and −2.35 for O. A line's dipole needn't follow from the mean Born charges, since their principal values run from −3.60 to −1.68 for O."]}, "run_times": {"this_property": ["r²SCAN+U finite-difference Γ-point phonons with their ground state (20 atoms, 64 k-points, spin-polarised): 35 min on 16 vCPUs (AMD EPYC).", "r²SCAN+U single point with Berry-phase polarisation, 31 runs (20 atoms, 144 k-points, spin-polarised): 93 s to 4.5 min each on 16 vCPUs (AMD EPYC), summing to 78 min.", "HSE06 single point (20 atoms, 24 k-points, spin-polarised): 77 s on 16 vCPUs (Intel Xeon).", "HSE06 DFPT permittivity and Born charges with their ground state (20 atoms, 24 k-points, spin-polarised): 10 min on 32 vCPUs (AMD EPYC).", "Together these used 36 vCPU-hours."]}}